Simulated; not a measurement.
{"series": "Monolayers with Bi on the site of a cation beside O on the site of an anion", "what_changes": "the host", "about": "These values are gathered from the members' own records, and the series may have further members that aren't given here. A pair of members is compared in the methods that have both. The methods disagree on it if two put it in opposite orders, each by more than any stated margin, and it's otherwise too close to tell if one is within that margin. Signs are counted likewise. A percentage is null where the mean size is within the margin. Agreement between methods doesn't show that they're right.", "quantities": [{"quantity": "the neutral defect's formation energy, with every element from its own phase, in eV", "methods_and_checks": ["Plane-wave DFT, of single defects or pairs in free-standing monolayers, in cells of 72 to 252 sites at Γ, with no spin–orbit coupling. Each charge's lowest shape and spin was searched for, and charged cells are corrected to a lone defect. HSE06, r²SCAN+rVV10 and rev-vdW-DF2 are relaxed on their own lattices. The screened hybrid, whose exact exchange follows the sheet's screening, is a single point on HSE06's structure. X_Y is X on a site of Y, v a vacancy, ad an adatom and i an interstitial. The levels missed their lab check, by about 15% of the gap against 12 that were measured on substrates, and ordered those no better than chance. HSE06's type of doping was right in 24 of 26 cases. No formation energy was checked against a measurement."], "members": [{"member": "Bi_B–O_N in h-BN", "note": "The defect bends or strains the whole cell, so its energies depend on the cell's size, and a substrate would change them.", "HSE06": 3.62, "r²SCAN+rVV10": 3.46, "rev-vdW-DF2": 3.37}, {"member": "Bi_In–O_Se in InSe", "HSE06": 0.59, "r²SCAN+rVV10": 0.25, "rev-vdW-DF2": -0.19}, {"member": "Bi_Sn–O_S in SnS₂", "HSE06": 0.43, "r²SCAN+rVV10": 0.11, "rev-vdW-DF2": -0.14}], "agreement": {"margin": 0.1, "all methods": {"on_each_member's_sign": {"agree": 1, "disagree": 2}, "on_each_pair's_order": {"agree": 2, "disagree": 0, "too_close_to_tell": 1}}, "r²SCAN+rVV10 against HSE06": {"on_each_member's_sign": {"agree": 3, "disagree": 0}, "on_each_pair's_order": {"agree": 3, "disagree": 0}, "mean_difference": -0.273, "mean_absolute_difference_as_percent_of_the_mean_size": 17.7, "mean_absolute_difference_in_changes_between_members_as_percent_of_their_mean_size": 5.6}, "rev-vdW-DF2 against HSE06": {"on_each_member's_sign": {"agree": 1, "disagree": 2}, "on_each_pair's_order": {"agree": 2, "disagree": 0, "too_close_to_tell": 1}, "mean_difference": -0.533, "mean_absolute_difference_as_percent_of_the_mean_size": 34.5, "mean_absolute_difference_in_changes_between_members_as_percent_of_their_mean_size": 16.6}}}, {"quantity": "the (+1/0) level, in eV above the middle of each method's own gap", "methods_and_checks": ["Plane-wave DFT, of single defects or pairs in free-standing monolayers, in cells of 72 to 252 sites at Γ, with no spin–orbit coupling. Each charge's lowest shape and spin was searched for, and charged cells are corrected to a lone defect. HSE06, r²SCAN+rVV10 and rev-vdW-DF2 are relaxed on their own lattices. The screened hybrid, whose exact exchange follows the sheet's screening, is a single point on HSE06's structure. X_Y is X on a site of Y, v a vacancy, ad an adatom and i an interstitial. The levels missed their lab check, by about 15% of the gap against 12 that were measured on substrates, and ordered those no better than chance. HSE06's type of doping was right in 24 of 26 cases. No formation energy was checked against a measurement."], "members": [{"member": "Bi_B–O_N in h-BN", "note": "HSE06's gap is 5.67 eV.", "HSE06": -1.41, "screened hybrid": -1.29, "r²SCAN+rVV10": -1.71, "rev-vdW-DF2": -1.47}, {"member": "Bi_In–O_Se in InSe", "note": "HSE06's gap is 2.27 eV.", "HSE06": -1.01, "screened hybrid": -1.05, "r²SCAN+rVV10": -1.06, "rev-vdW-DF2": -0.88}, {"member": "Bi_Sn–O_S in SnS₂", "note": "HSE06's gap is 2.52 eV.", "HSE06": -0.23, "screened hybrid": -0.41, "r²SCAN+rVV10": -0.63, "rev-vdW-DF2": -0.34}], "agreement": {"margin": 0.1, "all methods": {"on_each_member's_sign": {"agree": 3, "disagree": 0}, "on_each_pair's_order": {"agree": 3, "disagree": 0}}, "screened hybrid against HSE06": {"on_each_member's_sign": {"agree": 3, "disagree": 0}, "on_each_pair's_order": {"agree": 3, "disagree": 0}, "mean_difference": -0.0333, "mean_absolute_difference_as_percent_of_the_mean_size": 12.8, "mean_absolute_difference_in_changes_between_members_as_percent_of_their_mean_size": 25.4}, "r²SCAN+rVV10 against HSE06": {"on_each_member's_sign": {"agree": 3, "disagree": 0}, "on_each_pair's_order": {"agree": 3, "disagree": 0}, "mean_difference": -0.25, "mean_absolute_difference_as_percent_of_the_mean_size": 28.3, "mean_absolute_difference_in_changes_between_members_as_percent_of_their_mean_size": 29.7}, "rev-vdW-DF2 against HSE06": {"on_each_member's_sign": {"agree": 3, "disagree": 0}, "on_each_pair's_order": {"agree": 3, "disagree": 0}, "mean_difference": -0.0133, "mean_absolute_difference_as_percent_of_the_mean_size": 11.3, "mean_absolute_difference_in_changes_between_members_as_percent_of_their_mean_size": 20.3}}}, {"quantity": "the (0/-1) level, in eV above the middle of each method's own gap", "methods_and_checks": ["Plane-wave DFT, of single defects or pairs in free-standing monolayers, in cells of 72 to 252 sites at Γ, with no spin–orbit coupling. Each charge's lowest shape and spin was searched for, and charged cells are corrected to a lone defect. HSE06, r²SCAN+rVV10 and rev-vdW-DF2 are relaxed on their own lattices. The screened hybrid, whose exact exchange follows the sheet's screening, is a single point on HSE06's structure. X_Y is X on a site of Y, v a vacancy, ad an adatom and i an interstitial. The levels missed their lab check, by about 15% of the gap against 12 that were measured on substrates, and ordered those no better than chance. HSE06's type of doping was right in 24 of 26 cases. No formation energy was checked against a measurement."], "members": [{"member": "Bi_B–O_N in h-BN", "note": "HSE06's gap is 5.67 eV.", "HSE06": 1.68, "screened hybrid": 1.94, "r²SCAN+rVV10": 1.41, "rev-vdW-DF2": 1.42}, {"member": "Bi_In–O_Se in InSe", "note": "HSE06's gap is 2.27 eV.", "HSE06": 1.25, "screened hybrid": 1.19, "r²SCAN+rVV10": 1.15}, {"member": "Bi_Sn–O_S in SnS₂", "note": "HSE06's gap is 2.52 eV.", "HSE06": 0.0, "screened hybrid": 0.01, "r²SCAN+rVV10": 0.03, "rev-vdW-DF2": 0.03}], "agreement": {"margin": 0.1, "all methods": {"on_each_member's_sign": {"agree": 2, "disagree": 0, "too_close_to_tell": 1}, "on_each_pair's_order": {"agree": 3, "disagree": 0}}, "screened hybrid against HSE06": {"on_each_member's_sign": {"agree": 2, "disagree": 0, "too_close_to_tell": 1}, "on_each_pair's_order": {"agree": 3, "disagree": 0}, "mean_difference": 0.07, "mean_absolute_difference_as_percent_of_the_mean_size": 11.3, "mean_absolute_difference_in_changes_between_members_as_percent_of_their_mean_size": 19.0}, "r²SCAN+rVV10 against HSE06": {"on_each_member's_sign": {"agree": 2, "disagree": 0, "too_close_to_tell": 1}, "on_each_pair's_order": {"agree": 3, "disagree": 0}, "mean_difference": -0.113, "mean_absolute_difference_as_percent_of_the_mean_size": 13.7, "mean_absolute_difference_in_changes_between_members_as_percent_of_their_mean_size": 17.9}, "rev-vdW-DF2 against HSE06": {"on_each_member's_sign": {"agree": 1, "disagree": 0, "too_close_to_tell": 1}, "on_each_pair's_order": {"agree": 1, "disagree": 0}, "mean_difference": -0.115, "mean_absolute_difference_as_percent_of_the_mean_size": 17.3, "mean_absolute_difference_in_changes_between_members_as_percent_of_their_mean_size": 17.3}}}]}